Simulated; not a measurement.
{"step": "SiCl2N(CH3)2* → SiClN(CH3)2* + Cl*", "face": "NiSi(111)", "about": "Part of a network of reactions for the thermal atomic layer deposition of NiSi on itself. The slab was cut from the crystal at rev-vdW-DF2's lattice (a = 5.156, b = 3.364, c = 5.600 Å), and is 8.2 Å thick, with its lowest 57% of atoms held and Ni and Si outermost. In rev-vdW-DF2 it had the lowest surface energy, by only 1 to 3%, of 39 endings of 9 low-index faces that aren't polar, each in its smallest cell, at chemical potentials midway between those of the film's equilibria with its two neighbouring solids. In rev-vdW-DF2's tests of this slab with Cl, CO and an adatom, a finer k-mesh than the energies' moved an energy of adsorption by up to 0.01 eV (0.8%), a wider cell (where the site was the same) by 0.009 eV (0.7%), and more held layers by 0.03 eV (2.3%), where the percentages are of those energies' mean size.", "method": "Plane-wave PAW DFT in our DFT code. rev-vdW-DF2 made the structures and vibrations, from starts that learned potentials proposed, and r²SCAN+rVV10, optB88-vdW and RPBE are single points on those structures. optB88-vdW is close kin to rev-vdW-DF2, so their agreement shows little, and RPBE has no dispersion, so it binds large fragments too weakly. A star marks what is adsorbed. Each fragment is alone in its cell on a clean face, where a film that grows is crowded and rough. Energies are electronic, with no zero-point energy unless they say so. The slab is Ni42Si48, with its lowest 51 atoms held, in a cell of 1.16 nm² by 25 Å, with a dipole correction. Its k-mesh is 2×2 shifted for structures and 3×3 shifted for energies, which are extrapolated from a Gaussian smearing of 0.2 eV. Each energy had a search for lower electronic states. rev-vdW-DF2's also tested for a magnet, and the other methods have spin only where it found one. Wavenumbers are with the slab held still, so by the reduced mass the stretch of a bond to one of its atoms is too low, by up to about half where that atom is much the lighter. Reactants and products are each at their lowest found, and apart, from runs that aren't among those timed here. Atoms count as bonded within 1.22 times the sum of their covalent radii plus 0.1 Å, and hollows of different stacking aren't told apart.", "search": "The learned potential PET-MAD began 18 scans and 40 guesses with the bonds half made, and refined the lowest, which it also tried at 24 other places. Another learned potential climbed from 32 copies of the lowest tops. DFT tried 3 of the lowest paths, and a lower one may exist. Moves between sites and conformers are taken to be faster than the step. One calculator jumped between all these structures, which is the likely cause of any warning on its trajectory's energy.", "known_errors": ["Against 15 barriers of small molecules on Ru, Rh, Ir and NiAl, derived from measurements (three are those of functionals that match molecular beams, one of them RPBE), the mean absolute error was 0.41 eV (46% of the mean size) in rev-vdW-DF2, 0.50 (55%) in r²SCAN+rVV10, 0.35 (39%) in optB88-vdW and 0.16 (18%) in RPBE. On average rev-vdW-DF2 put the 7 from the gas 0.56 eV (77%) too low, the 5 splittings on the surface 0.29 eV (31%) too low and the 3 recombinations 0.28 eV (22%) too high. In rev-vdW-DF2, 29 differences between them of over 0.2 eV (0.87 on average) were 58% off, and 86% had the right sign. So rev-vdW-DF2 missed our pass mark (0.2 eV and 25%, with differences under 50% off and 85% right in sign). RPBE met it. Trends between faces are barely tested. No measured case had a halogen, a precursor or a large ligand, or was on Mo or a silicide.", "A random 162 steps were searched again on PET-MAD alone, about three times as hard and from another seed. In rev-vdW-DF2 its top was over 0.1 eV lower (about 14% of a typical barrier) in 24, and that much higher in 11. Only 10 of the lower ones were converged saddles that lead to the products, and those were at most 0.5 eV lower.", "As a test of the program alone, VASP made r²SCAN+rVV10 single points on the same structures for 1099 steps of smaller fragments without spin. Its barriers differed from our DFT code's by a mean 0.004 eV (0.6% of their mean size), and by at most 0.03."], "outcome": "The top is a saddle that was converged on DFT's forces, with a negative curvature along its mode. DFT relaxations from its two sides gave the structures before and after it. Those could stop at 0.05 eV/Å, so either may be a shelf and no true minimum.", "top_above_the_reactants_eV": {"rev-vdW-DF2": 0.84, "r²SCAN+rVV10": 0.86, "optB88-vdW": 0.88, "RPBE": 1.04, "range": "0.20 eV, 22% of their mean size (0.04 eV without RPBE)"}, "reaction_energy_eV": {"rev-vdW-DF2": -0.49, "r²SCAN+rVV10": -0.66, "optB88-vdW": -0.4, "RPBE": -0.41, "range": "0.26 eV, 53% of their mean size (0.26 eV without RPBE)", "signs": "agree"}, "rates": {"about": "By transition-state theory, at kT/h over the highest in free energy of the top and the two sides, with no tunnelling, diffusion or count of equivalent paths. Where two fragments meet, a constant is per site, and is to be multiplied by both coverages. The adsorbate's atoms vibrate harmonically on a rigid slab, with imaginary modes and those under 50 cm⁻¹ raised to that, which understates the entropy of what is loosely bound.", "°C": [200, 300, 400], "forward": {"rev-vdW-DF2_zero_point_change_to_the_top_eV": -0.01, "rev-vdW-DF2_prefactor_over_the_top_at_300_°C_per_s": "2.0e+12", "log10_rate_constant_per_s": {"rev-vdW-DF2": [3.5, 5.1, 6.2], "r²SCAN+rVV10": [3.3, 4.9, 6.0], "optB88-vdW": [3.0, 4.7, 5.8], "RPBE": [1.4, 3.3, 4.7], "range": [2.1, 1.8, 1.5], "range_without_RPBE": [0.5, 0.4, 0.4]}}, "backward": {"rev-vdW-DF2_zero_point_change_to_the_top_eV": 0.01, "rev-vdW-DF2_prefactor_over_the_top_at_300_°C_per_s": "1.7e+12", "log10_rate_constant_per_s": {"rev-vdW-DF2": [-2.0, 0.5, 2.2], "r²SCAN+rVV10": [-4.1, -1.2, 0.8], "optB88-vdW": [-1.6, 0.8, 2.5], "RPBE": [-3.3, -0.6, 1.3], "range": [2.5, 2.0, 1.7], "range_without_RPBE": [2.5, 2.0, 1.7]}}}, "in_rev-vdW-DF2": {"apart": {"SiCl2N(CH3)2*": "N to 1 Si; Si to 1 Ni and 1 Si", "SiClN(CH3)2*": "N to 1 Si; Si to 1 Ni and 2 Si", "Cl*": "Cl to 1 Si"}, "along_the_path": {"before": {"eV_against_the_top_on_the_structures_mesh": -0.54, "parting_Si10–Cl12_Å": 2.09, "bonded": "N to 1 Si; Si to 1 Si"}, "top": {"eV_against_the_top_on_the_structures_mesh": 0.0, "parting_Si10–Cl12_Å": 2.69, "bonded": "N to 1 Si; Si to 3 Si; Cl to 1 Ni"}, "after": {"eV_against_the_top_on_the_structures_mesh": -0.86, "parting_Si10–Cl12_Å": 5.29, "bonded": "N to 1 Si; Si to 2 Si; Cl to 1 Si"}}, "at_the_top": {"bonds_to_the_slab_Å": {"N5–Si(s)": [1.93], "Si10–Si(s)": [2.35, 2.43, 2.89], "Cl12–Ni(s)": [2.42]}, "own_bonds_Å": {"C1–N5": 1.5, "N5–C6": 1.5, "N5–Si10": 1.94, "Si10–Cl11": 2.08, "Si10–Cl12": 2.69}, "bader_charge_e": -0.7, "bader_charges_e": {"C1": 0.27, "N5": -1.5, "C6": 0.25, "Si10": 1.35, "Cl11": -0.73, "Cl12": -0.57}, "work_function_eV": {"clean": 4.92, "with_it": 4.6}, "d_band_centre_of_the_bonded_atoms_when_clean_eV": -2.02, "largest_move_of_a_slab_atom_Å": 0.29, "wavenumbers_cm-1": "46i 71 80 90 128 162 175 193 206 229 244 261 308 349 395 489 520 543 852 961 1072 1083 1139 1183 1380 1410 1417 1423 1438 1445 2932 2952 3012 3025 3036 3084", "structure_Å": "C1 0.00 0.00 2.74; H2 0.79 -0.66 2.37; H3 0.39 1.02 2.84; H4 -0.35 -0.37 3.72; N5 -1.16 0.05 1.78; C6 -2.00 1.20 2.26; H7 -2.21 1.06 3.33; H8 -1.45 2.14 2.11; H9 -2.95 1.24 1.71; Si10 -2.33 -1.48 1.52; Cl11 -3.22 -1.75 3.38; Cl12 -0.14 -2.93 2.09; Si(s) -0.51 0.15 -0.03; Si(s) -3.74 -0.52 -0.20; Si(s) -1.97 -2.89 -0.32; Ni(s) 0.23 -2.18 -0.17"}}, "notes_on_the_results": {"doubts": ["SiClN(CH3)2* moves an atom of the slab by 0.79 Å, so it doesn't simply lie on the face as that was cut."]}, "run_times": ["a search for a fragment's poses with the learned potential PET-MAD (102 atoms): 919 s on 16 vCPUs (AMD EPYC).", "a search for a step's saddles with the learned potential PET-MAD (102 atoms): 760 s on 16 vCPUs (AMD EPYC).", "rev-vdW-DF2 search for a saddle and its ends in our DFT code, with the learned potential PET-MAD choosing the steps, 2 runs (102 atoms): 671 to 863 s each on 16 vCPUs (AMD EPYC).", "rev-vdW-DF2 relaxation of a slab in our DFT code (90 atoms): 40 s on 16 vCPUs (AMD EPYC).", "rev-vdW-DF2 single point on a slab in our DFT code, with a search for lower electronic states, 3 runs (90 to 102 atoms): 27 to 396 s each on 16 vCPUs (AMD EPYC).", "r²SCAN+rVV10 single point on a slab in our DFT code, with a search for lower electronic states, 2 runs (90 to 102 atoms): 126 to 154 s each on 16 vCPUs (AMD EPYC).", "optB88-vdW single point on a slab in our DFT code, with a search for lower electronic states, 2 runs (90 to 102 atoms): 44 to 80 s each on 16 vCPUs (AMD EPYC).", "RPBE single point on a slab in our DFT code, with a search for lower electronic states, 2 runs (90 to 102 atoms): 29 to 59 s each on 16 vCPUs (AMD EPYC).", "searches for saddles and their ends with a learned potential, and not DFT (102 atoms): 29 s on one shared H100.", "rev-vdW-DF2 force constants of an adsorbate by finite differences in our DFT code, 2 runs (102 atoms): 515 to 933 s each on 16 vCPUs (AMD EPYC)."]}